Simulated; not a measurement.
{"formula": "Zr2NiAs2", "space_group": "P6_3/mmc", "property": "Seebeck coefficient against doping and temperature", "of": {"carriers": "electrons"}, "method": {"name": "Boltzmann equation at a constant relaxation time, on HSE06's bands with spin–orbit coupling, as our own script fitted them to its levels and r²SCAN's", "program": "The DFT code and BoltzTraP2 26.3.1", "known_error": "In our tests on five undoped semimetals at 300 K, it had the wrong sign in two, and missed the measured coefficients by 8 to 79 μV/K, while it gave another, Fe₂VAl, a false gap of about 1 eV. In later tests with the DFT code on ScAs and WSi₂, whose bands overlap by over 1 eV, it had the right signs, and missed their small coefficients by up to 7 μV/K. Our only test on a doped crystal whose bands overlap by over 0.1 eV in r²SCAN was Cu₃SbSe₄, which is really a semiconductor, and there it missed measured coefficients by up to 370 μV/K. Our checks add no k-points between the lines that a note describes, so a value can occasionally be off by several times what they show, above all where many bands cross near an edge, as in a supercell."}, "notes": ["Each mass is that of one parabolic band with as many electrons and the same conductivity or Seebeck coefficient. Those are of the electrons alone, and count the undoped crystal's own among them.", "The values without an axis are for grains of all orientations side by side.", "While one sign of carrier conducts, the coefficient depends on how the relaxation time changes with energy, and not on its length. The second set of values has scattering in proportion to the density of states, which in doped crystals missed measurements by more, nearly always falling short, and sometimes had the wrong sign. Among undoped semimetals it had the measured sign in CoSi, NbP, NbAs, TaAs and ScAs, but on r²SCAN's bands not in Fe₂VAl.", "Doping only moves the Fermi level in the static crystal's bands, which is crude at 10²¹ per cm³. Phonon drag and polarons are left out, and whether the crystal can be so doped or so heated isn't calculated."], "caution": "Some of these results are doubtful; see the notes after them.", "values": {"net_doping_per_cm3": [1e+18, 1e+19, 1e+20, 1e+21], "seebeck_coefficient_microvolt_per_K": {"300 K": [-12, -12, -12, -17], "600 K": [-23, -23, -24, -32], "900 K": [-31, -31, -33, -43]}, "seebeck_coefficient_with_scattering_by_density_of_states_microvolt_per_K": {"300 K": [4, 5, 5, 5], "600 K": [6, 6, 7, 8], "900 K": [5, 5, 5, 9]}, "seebeck_coefficient_by_axis_microvolt_per_K": {"a": {"300 K": [-10, -10, -10, -15], "600 K": [-20, -20, -21, -28], "900 K": [-25, -25, -27, -36]}, "c": {"300 K": [-16, -16, -16, -20], "600 K": [-31, -31, -32, -39], "900 K": [-43, -43, -45, -55]}}, "conductivity_over_relaxation_time_1e18_per_ohm_m_s": {"300 K": [130, 130, 130, 160], "600 K": [130, 130, 130, 160], "900 K": [140, 140, 140, 170]}, "conductivity_over_relaxation_time_by_axis_1e18_per_ohm_m_s": {"a": {"300 K": [130, 130, 130, 160], "600 K": [130, 130, 130, 160], "900 K": [140, 140, 140, 160]}, "c": {"300 K": [130, 130, 130, 170], "600 K": [130, 130, 140, 170], "900 K": [140, 140, 140, 180]}}, "undoped_seebeck_coefficient_microvolt_per_K": {"300 K": -12, "600 K": -23, "900 K": -31}, "undoped_seebeck_coefficient_with_scattering_by_density_of_states_microvolt_per_K": {"300 K": 4, "600 K": 6, "900 K": 5}, "undoped_seebeck_coefficient_by_axis_microvolt_per_K": {"a": {"300 K": -10, "600 K": -20, "900 K": -25}, "c": {"300 K": -16, "600 K": -31, "900 K": -43}}, "undoped_conductivity_over_relaxation_time_1e18_per_ohm_m_s": {"300 K": 130, "600 K": 130, "900 K": 140}, "undoped_conductivity_over_relaxation_time_by_axis_1e18_per_ohm_m_s": {"a": {"300 K": 130, "600 K": 130, "900 K": 140}, "c": {"300 K": 130, "600 K": 130, "900 K": 140}}, "undoped_carriers_of_each_sign_per_cm3": {"300 K": 5.9e+20, "600 K": 6.4e+20, "900 K": 7.3e+20}, "fermi_level_above_the_conduction_band_bottom_eV": {"300 K": [0.32, 0.32, 0.33, 0.44], "600 K": [0.31, 0.31, 0.33, 0.43], "900 K": [0.3, 0.3, 0.31, 0.41]}, "conductivity_mass_in_electron_masses": {"300 K": [0.18, 0.18, 0.19, 0.25], "600 K": [0.2, 0.2, 0.2, 0.27], "900 K": [0.22, 0.22, 0.23, 0.29]}, "seebeck_mass_in_electron_masses": {"300 K": [0.77, 0.77, 0.79, 1.0], "600 K": [0.83, 0.83, 0.85, 1.0], "900 K": [0.9, 0.9, 0.92, 1.1]}, "highest_power_factor_over_relaxation_time_1e10_W_per_m_K2_s": {"300 K": 4.7, "600 K": 17, "900 K": 30}, "doping_at_that_power_factor_per_cm3": {"300 K": 1e+21, "600 K": 1e+21, "900 K": 1e+21}, "seebeck_coefficient_at_that_power_factor_microvolt_per_K": {"300 K": -17, "600 K": -32, "900 K": -43}, "overlap_of_these_bands_eV": 0.67}, "structure": {"cell": {"a": 3.906, "c": 13.258}, "sites": [["Zr", "4f", "1/3", "2/3", 0.6122], ["Ni", "2b", 0, 0, 0.25], ["As", "2a", 0, 0, 0], ["As", "2c", "1/3", "2/3", 0.25]], "relaxed_in": "r²SCAN", "starting_structure": "a calculated one from the Materials Project"}, "ground_state": {"method": "r²SCAN", "program": "dft", "energy_above_hull_meV_per_atom": 0, "magnetic_order": "none"}, "notes_on_the_results": {"notes": ["The bands are r²SCAN's, corrected by a fit to HSE06's own levels at 52 k-points. Near the edges the fit misses a point that is left out of it by about 19 meV, on average.", "The bands have an overlap of 0.67 eV. A narrow gap or an overlap can change much with the method, and these results with it.", "The sums count the calculated bands' states within 1.2 eV of the band edges, with BoltzTraP2's limit on the Fermi function's argument (fd._FD_XMAX) set to 60. For the second set, our script finds the mean squared velocity at each energy in bins of 0.005 meV, on up to eight randomly shifted k-meshes.", "BoltzTraP2 interpolated the bands from 2,119 k-points that symmetry leaves distinct, and misses further points near the edges by about 4 meV. The crystal's lattice planes lie up to 13.3 Å apart, so each k-point near a band edge was put on a line of 12 across the zone, at right angles to those planes. As a check, the sums were repeated with lines of half as many, and with a Fourier series that is smoother from one line to the next, and on a coarser mesh of the interpolated bands, each time with other random shifts. That changes the given tables of Seebeck coefficients and conductivities by 3% or less, with a coefficient's size taken as at least 86 μV/K and at most 500.", "If the real crystal has a gap, even HSE06 may leave it too narrow or closed, since the structure was relaxed without one, which can move the bonds that set it.", "The undoped crystal's own electrons and holes change the coefficient by 10 μV/K or more up to 10²¹ per cm³ at 300 K, up to 10²¹ at 600 K and up to 10²¹ at 900 K, and the second set's often at heavier doping and lower temperature too. Those values hang on the overlap, and on giving electrons and holes the same relaxation time.", "The undoped values hang on the overlap, and the coefficient above all on the assumption that electrons and holes have the same relaxation time. At 300, 600 and 900 K the two sets disagree even in its sign, so the bands alone don't settle it.", "The highest power factor is sought among the dopings of 10¹⁷ to 10²¹ per cm³ that give the coefficient the carriers' own sign, and leave the Fermi level within 0.5 eV of the overlap. At 300, 600 and 900 K it is still rising at one of those limits. At 300, 600 and 900 K its coefficient is under 100 μV/K in size, so the carriers' own conduction of heat would leave a poor thermoelectric."]}, "run_times": {"this_property": ["r²SCAN+SOC single point with band energies, 29 runs (10 atoms, 484 k-points): from 16 s (bands at 4 k-points) to 1.7 min (bands at 93 k-points) on 16 vCPUs, summing to 23 min.", "Gaussian-process model of a hybrid's correction to the bands, 4 runs: 2 to 3 s each on 4 vCPUs (Intel Xeon), summing to 9 s.", "HSE06+SOC single point with band energies, 6 runs (10 atoms, 50 k-points, light settings): from 5.5 min (bands at 6 k-points) to 12 min (bands at 9 k-points) on 16 vCPUs (AMD EPYC), summing to 47 min.", "BoltzTraP2, band interpolation and Boltzmann transport, 4 runs (10 atoms, 18 bands): from 78 s to 2.9 min (both of those: 2,119 irreducible k-points) on 4 vCPUs (AMD EPYC), summing to 8.7 min.", "Together these used 19 vCPU-hours."]}}